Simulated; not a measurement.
{"formula": "Ta5Ga2Si", "space_group": "I4/mcm", "property": "relaxed structure and formation energy", "method": {"name": "r²SCAN", "program": "our DFT code", "known_error": "On alloys and other crystals with few anions or none in our tests, it missed measured formation enthalpies by 0.05 eV per atom and volumes by 1.5% on average. Its competing phases and elements may have used any of our builds. Put on one zero, their energies agreed within 0.13 meV per atom in nine of ten, but about one magnetic run in fifty ended in another state."}, "notes": ["A learned potential took the relaxation's first steps, and DFT finished it. No distortion of lower symmetry was looked for, except any that an order of spins or orbitals brings, so the crystal may be unstable against one.", "The values with spin–orbit coupling rest on a further run, with no atom moved. All the others leave it out. In our tests on six compounds, our DFT code and VASP differed by 0.01 eV per atom on average in the coupling's effect on the formation energy.", "The hull is built from a list of measured and predicted phases of these elements, in the same method. Most of those were relaxed by a learned potential and then loosely by DFT, which in a few left the potential's cell as it was.", "In our tests the cohesive energies of 22 transition metals missed by 0.4 eV per atom on average, and a compound carries its elements' errors in proportion.", "The states at the Fermi level are averaged over about 0.1 eV.", "A label such as Ta1 counts that element's sites, in the structure's order.", "The formation energy is relative to bcc Ta, α-Ga and diamond Si.", "Our list of phases has no other structure of this formula, so none was compared."], "values": {"formation_energy_eV_per_atom": -0.439, "energy_above_hull_meV_per_atom": 33, "cohesive_energy_eV_per_atom": 6.7, "band_gap_eV": 0.0, "states_at_fermi_level_per_eV_per_atom": 0.4, "unenhanced_sommerfeld_coefficient_mJ_per_K2_per_mol_of_atoms": 0.95, "density_g_per_cm3": 13.62, "volume_Å3_per_atom": 16.34, "magnetic_order": "none", "formation_energy_with_spin_orbit_eV_per_atom": -0.449, "band_gap_with_spin_orbit_eV": 0.0, "states_at_fermi_level_with_spin_orbit_per_eV_per_atom": 0.44, "dimensions_of_bonding": 3, "is_polar": false, "nearest_neighbours_Å": {"Ga–Ga": 2.47, "Ta–Ga": 2.59, "Ta–Si": 2.72}, "neighbours": {"Ta1": "4 Ga at 2.59 Å, 2 Si at 2.99 Å and 8 Ta at 3.08 Å", "Ta2": "3 Ga (1 at 2.65 and 2 at 2.70 Å), 2 Si at 2.72 Å and 10 Ta at 2.79 to 3.49 Å", "Ga": "1 Ga at 2.47 Å and 8 Ta (2 at 2.59, 2 at 2.65 and 4 at 2.70 Å)", "Si": "10 Ta (8 at 2.72 and 2 at 2.99 Å)"}, "shortest_distances_of_other_pairs_Å": {"Ga–Si": 3.95}, "lowest_mixture_of_other_formulas": [{"formula": "Ta5GaSi2", "space_group": "I4/mcm", "share_of_atoms": 0.5, "formation_energy_eV_per_atom": -0.6, "structure_is_by_analogy": true}, {"formula": "Ta3Ga2", "space_group": "P4/mbm", "share_of_atoms": 0.312, "formation_energy_eV_per_atom": -0.364, "structure_is_from": "the Materials Project"}, {"formula": "Ta2Ga", "space_group": "I4/mcm", "share_of_atoms": 0.188, "formation_energy_eV_per_atom": -0.308, "structure_is_from": "OQMD"}], "energy_above_that_mixture_meV_per_atom": 33}, "structure": {"cell": {"a": 6.615, "c": 11.954}, "sites": [["Ta", "4c", 0, 0, 0], ["Ta", "16l", 0.1647, 0.6647, 0.1543], ["Ga", "8h", 0.368, 0.868, 0], ["Si", "4a", 0, 0, 0.25]], "relaxed_in": "r²SCAN", "before_relaxation": {"source": "a calculated one, made by putting other elements into a structure from the Materials Project or the Crystallography Open Database and relaxing it with the learned potential PET-OMat", "space_group": "I4/mcm", "cell": {"a": 6.657, "c": 12.004}, "sites": [["Ta", "4c", 0, 0, 0], ["Ta", "16l", 0.1652, 0.6652, 0.1551], ["Ga", "8h", 0.3684, 0.8684, 0], ["Si", "4a", 0, 0, 0.25]]}}, "notes_on_the_results": {"notes": ["No lower state came from starting with parallel spins."]}, "run_times": {"relaxation_and_ground_state": ["The learned potential PET-MAD, first guess at the structure, which DFT may not use (16 atoms): 18 s on 4 vCPUs (AMD EPYC).", "Our DFT code, r²SCAN single point, 5 runs (16 atoms): from 10 s (32 k-points, spin-polarised) to 38 s (432 k-points) on 4 vCPUs (Intel Xeon), summing to 1.8 min.", "Our DFT code, r²SCAN relaxation (16 atoms, 144 k-points, 5 steps): 14 s on 4 vCPUs (Intel Xeon 6975P-C).", "Our DFT code, r²SCAN single point with band energies (16 atoms, 200 k-points, bands at 90 k-points): 41 s on 4 vCPUs (Intel Xeon 6975P-C).", "Our DFT code, r²SCAN single point with density of states (16 atoms, 75 k-points, 600-point k-mesh for the density of states): 12 s on 4 vCPUs (AMD EPYC 9R45).", "Our DFT code, r²SCAN+SOC single point with density of states (16 atoms, 75 k-points, 600-point k-mesh for the density of states): 58 s on 4 vCPUs (AMD EPYC 9R45).", "Together these used 17 vCPU-minutes."]}}